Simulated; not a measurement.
{"formula": "Hf2Pd9Ag", "space_group": "P4/mmm", "property": "orbital make-up of the electronic states", "method": {"name": "r²SCAN, with Löwdin's projections of the states", "program": "our DFT code", "known_error": "In our tests on 61 crystals, our DFT code and VASP agreed within 0.05 eV on a centre and 1 point on a share nine times in ten, but another choice of orbitals often changes a share by 10 to 60% of itself, and typically moves a centre by 0.1 eV, or by 0.3 for an early metal's d and 0.7 for a metal's p."}, "notes": ["Our DFT code projects the states on free atoms' orbitals, made orthogonal by Löwdin's method, and our own script averages over energy, so counts and shares are approximate.", "A shell's centre is the mean energy of the middle 80% of its filled states, over all its element's atoms, and its marks are the means around their 10% and 90% points. Its count includes its share of the bonds, so a formally empty shell has one too.", "Energies are from the Fermi level, and states are counted down to −12 eV, or −17 for Hf 5d. A shell may have gaps between its marks, so its centre is a mean and needn't be a level. Weight in a distant band can pull a mark far out, and the centre too.", "Densities of states are of both spins, and are converged to about 5%, except beside narrow peaks and in dips. Those at the Fermi level are averaged over about 0.1 eV, so beside a steep edge they take in its tail.", "The rest of the states lies in shells that aren't named, such as most elements' outer s, or in no orbital, as between the atoms. Most metals' empty p shells aren't projected on, so their neighbours' counts and shares take in part of that weight.", "These states are calculated without spin–orbit coupling, which would split Hf 5d."], "structure": {"cell": {"a": 3.978, "c": 11.93}, "sites": [["Hf", "2g", 0, 0, 0.3287], ["Pd", "1c", 0.5, 0.5, 0], ["Pd", "2e", 0, 0.5, 0.5], ["Pd", "2h", 0.5, 0.5, 0.3362], ["Pd", "4i", 0, 0.5, 0.1711], ["Ag", "1a", 0, 0, 0]], "relaxed_in": "r²SCAN", "starting_structure": "a calculated one from the Alexandria database"}, "values": {"filled_shells": {"Hf 5d": {"electrons_per_atom": 2.7, "centre_eV": -3.18, "lower_mark_eV": -5.1, "upper_mark_eV": -0.8}, "Pd 4d": {"electrons_per_atom": 9.3, "centre_eV": -2.78, "lower_mark_eV": -4.8, "upper_mark_eV": -0.9}, "Ag 4d": {"electrons_per_atom": 9.8, "centre_eV": -4.15, "lower_mark_eV": -5.1, "upper_mark_eV": -2.0}}, "states_at_the_fermi_level_per_eV_per_atom": 0.39, "mean_states_per_eV_per_atom_in_ranges_from_the_fermi_level": {"−1.5 to 0 eV": 1.14, "−0.3 to 0 eV": 0.74, "0 to 0.3 eV": 0.26, "0 to 1.5 eV": 0.17}, "shares_at_the_fermi_level_percent": {"Pd 4d": 66, "Hf 5d": 10, "Ag 4d": 2, "the rest": 21}, "states_at_the_fermi_level_per_eV_per_atom_of_its_element": {"Hf 5d": 0.24, "Pd 4d": 0.35, "Ag 4d": 0.1}}, "ground_state": {"method": "r²SCAN", "program": "our DFT code", "energy_above_hull_meV_per_atom": 4, "magnetic_order": "none"}, "notes_on_the_results": {"notes": ["Within 1.5 eV of the Fermi level the density of states, per eV and atom and averaged over about 0.1 eV, is highest (1.63) at −1.45 eV. Within 1.5 eV of the Fermi level it is lowest (0.069) at +1.15 eV."]}, "run_times": {"this_property": ["Our DFT code, r²SCAN single point with density of states (12 atoms, 243 k-points, 1,734-point k-mesh for the density of states): 23 s on 16 vCPUs (AMD EPYC)."]}}